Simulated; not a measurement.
{"formula": "Zr2ON2", "space_group": "P1", "property": "point defect", "of": {"defect": "O vacancy", "site": ["O", "1a", 0.5227, 0.0641, 0.8366]}, "method": {"name": "r²SCAN supercell at one k-point, searched from several starting structures in PBEsol, corrected for its size, and set against HSE06's band edges", "program": "VASP 6.6.1, with our DFT code for the band edges and the permittivity, and pydefect 0.10.1 for the correction", "known_error": "Seven anion vacancies' levels were 0.6 eV from measured ones on average; formation energies were 0.5 eV off for Schottky and Frenkel pairs, nearly all in halides, and a like calculation of neutral oxygen vacancies was 0.8 eV off."}, "notes": ["Charges from +2 to 0 were calculated, in a supercell of 80 atoms whose images lie 10.1 Å apart. There, at one mean-value k-point, away from Γ, VASP relaxed seven defect structures with PBEsol, and then, with r²SCAN, the best at each charge that the defect held. A relaxation stops, often at its first step in the second functional, once it is predicted to gain under 4 meV more in the first or 8 meV in the second, and that gain is counted. One that runs out of steps may have up to 50 meV left. The size correction (after Kumagai and Oba) uses a static permittivity of 26 to 30 by axis. Of three sites it is on the one that is lowest at a charge of +2, by 0.03 and 0.05 eV in PBEsol. Its other charges were started only there, and on another site its levels may differ. Of the eight sites that O has, only three were calculated.", "The remaining notes are on the crystal's structure and ground state.", "The gap in r²SCAN is typically 20 to 30% too narrow, by our tests."], "caution": "Some of these results are doubtful; see the notes after them.", "structure": {"cell": {"a": 8.784, "b": 8.788, "c": 8.79, "alpha": 109.63, "beta": 109.41, "gamma": 109.35}, "sites": [["Zr", "1a", 0, 0, 0], ["Zr", "1a", 0.0012, 0.4944, 0.5106], ["Zr", "1a", 0.0302, 0.2719, 0.8198], ["Zr", "1a", 0.21, 0.2385, 0.5383], ["Zr", "1a", 0.2387, 0.0142, 0.7858], ["Zr", "1a", 0.2442, 0.5279, 0.2992], ["Zr", "1a", 0.2882, 0.8159, 0.0389], ["Zr", "1a", 0.4627, 0.7696, 0.749], ["Zr", "1a", 0.4892, 0.0564, 0.5672], ["Zr", "1a", 0.5119, 0.5708, 0.0764], ["Zr", "1a", 0.529, 0.2729, 0.3287], ["Zr", "1a", 0.7157, 0.7443, 0.5426], ["Zr", "1a", 0.7391, 0.5291, 0.7797], ["Zr", "1a", 0.7413, 0.0186, 0.2923], ["Zr", "1a", 0.7876, 0.3154, 0.0439], ["Zr", "1a", 0.9616, 0.7697, 0.2564], ["O", "1a", 0.0242, 0.7512, 0.0315], ["O", "1a", 0.2342, 0.5567, 0.0456], ["O", "1a", 0.2908, 0.3005, 0.824], ["O", "1a", 0.4725, 0.4809, 0.2714], ["O", "1a", 0.5227, 0.0641, 0.8366], ["O", "1a", 0.7342, 0.2477, 0.2363], ["O", "1a", 0.7813, 0.2852, 0.7797], ["O", "1a", 0.9894, 0.0372, 0.2551], ["N", "1a", 0.0071, 0.2542, 0.0601], ["N", "1a", 0.0186, 0.5684, 0.2999], ["N", "1a", 0.2052, 0.7559, 0.7557], ["N", "1a", 0.2159, 0.9833, 0.5178], ["N", "1a", 0.2618, 0.49, 0.5256], ["N", "1a", 0.2816, 0.0721, 0.0606], ["N", "1a", 0.4769, 0.3012, 0.5524], ["N", "1a", 0.4851, 0.7976, 0.5154], ["N", "1a", 0.5129, 0.0191, 0.324], ["N", "1a", 0.5205, 0.7866, 0.0185], ["N", "1a", 0.7003, 0.5104, 0.012], ["N", "1a", 0.72, 0.7672, 0.8053], ["N", "1a", 0.7611, 0.7989, 0.3323], ["N", "1a", 0.7878, 0.5335, 0.556], ["N", "1a", 0.974, 0.2637, 0.5613], ["N", "1a", 0.9777, 0.9957, 0.742]], "relaxed_in": "r²SCAN", "starting_structure": "a calculated one from the Materials Project"}, "values": {"host_band_gap_eV": 2.65, "stable_charges": [2, 1, 0], "further_charges_may_be_stable": true, "transition_levels": [{"charges": "+2/+1", "above_valence_band_eV": 1.53, "below_conduction_band_eV": 1.11}, {"charges": "+1/0", "above_valence_band_eV": 2.08, "below_conduction_band_eV": 0.57}], "formation_energy_with_fermi_level_at_valence_band_top_eV": {"+2": -1.25, "+1": 0.29, "0": 2.37}, "formation_energy_with_fermi_level_in_mid_gap_eV": 1.4, "growth_for_these_energies": {"favours_the_defect": "most", "chemical_potentials_from_elements_at_0_K_eV": {"O": -4.2}, "in_equilibrium_with": ["solid ZrN from our own calculations"]}, "opposite_growth": {"chemical_potentials_from_elements_at_0_K_eV": {"O": -4.17}, "in_equilibrium_with": ["N₂ gas at 1000 K and 1 bar", "solid Zr₄O₅N₂ from the Materials Project"], "adds_to_formation_energy_eV": 0.03}, "unpaired_electrons": {"+2": 0, "+1": 1, "0": 0}, "capture_of_a_carrier": {"charge_before": 1, "captures": "hole", "zero_phonon_line_eV": 1.54, "relaxation_energy_eV": 0.66, "mean_phonon_energy_meV": 49, "huang_rhys_factor": 13.4, "classical_barrier_to_nonradiative_capture_eV": 0.29, "emission_peak_if_radiative_eV": 0.88, "emission_width_at_300_K_eV": 0.49}}, "ground_state": {"method": "r²SCAN", "program": "our DFT code", "energy_above_hull_meV_per_atom": 0, "magnetic_order": "none"}, "notes_on_the_results": {"notes": ["Aligned by the mean electrostatic potential, HSE06's valence-band top lies 0.48 eV below r²SCAN's, and its conduction-band bottom 0.22 eV above r²SCAN's, whose gap is 1.96 eV with the supercell's settings. Unless it is said below, a deep level stays put while those edges move, so its depth changes by that edge's shift.", "At a charge of +2, its 4 nearest Zr (at first 2.16 to 2.26 Å away) move about 0.2 Å outwards. At a charge of +1, with one unpaired electron and 53% of the atoms' spin on four Zr, its 4 nearest Zr (at first 2.16 to 2.26 Å away) move about 0.1 Å outwards. At a charge of 0, its 4 nearest Zr (at first 2.16 to 2.26 Å away) move by under 0.05 Å on average.", "At a charge of +1 the defect can capture a hole from the valence-band top, which frees 1.54 eV. The atoms then move, by 2.2 amu^½ Å in mass-weighted distance, and give 0.66 eV to phonons, so the emission peaks at 0.88 eV. Of that relaxation, 0.19 eV is the correction for the cell's size, mostly for the ions' polarisation beyond it. The motion and its forces are only those within the cell. By the forces that set off that motion, the phonons' mean energy is 49 meV, and so the Huang–Rhys factor is 13. That makes the band 0.42 eV wide at half its height in the cold, and 0.49 eV at 300 K. The two states' parabolas cross 0.29 eV up, which is the classical barrier to capture without light. Any error in HSE06's gap passes into these energies. Stiff modes rule the phonons' mean energy, so the Huang–Rhys factor is a lower bound. In our tests in GaN, this method's emission peaks were 0.15 to 0.9 eV too low.", "No run was made at a negative charge, since the search stops where PBEsol shows no level of the defect's own for more electrons, so such a state isn't ruled out.", "N₂ and O₂ are taken as no richer than at 1000 K and 1 bar, and all else is at 0 K. With the Fermi level less than 0.62 eV above the valence-band top its energy is below zero, so it would form until it had pushed the Fermi level back.", "HSE06 often makes so wide a gap too narrow, by a few tenths of an eV or, in the widest, by over 2 eV, so levels may lie further from one edge or both than is given, and one just inside the true gap may be missed. The edges' error also passes into the formation energies of charged states, and of those with a shallow or localised carrier.", "Another form of this crystal is 2 meV per atom lower, so this one may be unstable to a distortion that this supercell can't hold."]}, "run_times": {"this_property": ["Our DFT code, r²SCAN single point (40 atoms, 3×3×3 k-mesh): 23 s on 16 vCPUs (Intel Xeon).", "Our DFT code, HSE06 single point with band energies (40 atoms, 3×3×3 k-mesh, bands at 2 k-points): 7.7 min on 32 vCPUs (Intel Xeon).", "Our DFT code, r²SCAN single point with band energies (40 atoms, 48 k-points, bands at 4 k-points): 19 s on 16 vCPUs (Intel Xeon).", "Our DFT code, r²SCAN DFPT Γ-point phonons, permittivity and Born charges with their ground state (40 atoms, 3×3×3 k-mesh, further k-points of its own for the field's response): 8.4 min on 16 vCPUs (Intel Xeon).", "pydefect, finite-size charge corrections, 9 runs: 2 to 4 s each on 4 vCPUs (AMD EPYC), summing to 24 s.", "Its runs, timed or not, include those on the perfect crystal, and any on an element, but not those behind its hull of competing phases."]}}